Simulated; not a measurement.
{"formula": "Y4SiSe2S", "space_group": "P2/m", "property": "relaxed structure and formation energy", "method": {"name": "r²SCAN", "program": "dft", "known_error": "On compounds other than oxides and halides in our tests, it missed measured formation enthalpies by 0.06 eV per atom and volumes by 1.6% on average. Its competing phases and elements may have used any of our builds. Put on one zero, their energies agreed within 0.13 meV per atom in nine of ten, but about one magnetic run in fifty ended in another state."}, "notes": ["A learned potential took the relaxation's first steps, and DFT finished it. No distortion of lower symmetry was looked for, except any that an order of spins or orbitals brings, so the crystal may be unstable against one.", "The hull is built from a list of measured and predicted phases of these elements, in the same method. Most of those were relaxed by a learned potential and then loosely by DFT, which in a few left the potential's cell as it was.", "In our tests the cohesive energies of 22 transition metals missed by 0.4 eV per atom on average, and a compound carries its elements' errors in proportion.", "The states at the Fermi level are averaged over about 0.1 eV.", "A label such as Y1 counts that element's sites, in the structure's order.", "The formation energy is relative to hcp Y (ferromagnetic in r²SCAN, unlike the real metal; the moments lower that metal by about 40 meV per Y atom), diamond Si, trigonal Se and orthorhombic S₈.", "Our list of phases has no other structure of this formula, so none was compared."], "values": {"formation_energy_eV_per_atom": -1.882, "energy_above_hull_meV_per_atom": 6, "cohesive_energy_eV_per_atom": 5.53, "band_gap_eV": 0.0, "states_at_fermi_level_per_eV_per_atom": 0.33, "unenhanced_sommerfeld_coefficient_mJ_per_K2_per_mol_of_atoms": 0.78, "density_g_per_cm3": 5.03, "volume_Å3_per_atom": 23.68, "magnetic_order": "none", "dimensions_of_bonding": 3, "is_polar": false, "nearest_neighbours_Å": {"Y–Si": 2.78, "Y–S": 2.81, "Y–Se": 2.92}, "neighbours": {"Y1": "1 Si at 2.78 Å, 2 S at 2.81 Å and 3 Se (2 at 2.93 and 1 at 2.96 Å)", "Y2": "2 Si at 2.80 Å, 1 S at 2.83 Å and 3 Se (1 at 2.92 and 2 at 2.95 Å)", "Si": "6 Y (2 at 2.78 and 4 at 2.80 Å) [octahedron]", "Se1": "6 Y (2 at 2.92 and 4 at 2.93 Å)", "Se2": "6 Y (4 at 2.95 and 2 at 2.96 Å)", "S": "6 Y (4 at 2.81 and 2 at 2.83 Å)"}, "shortest_distances_of_other_pairs_Å": {"Y–Y": 3.88}, "lowest_mixture_of_other_formulas": [{"formula": "Y10Si3Se7", "space_group": "C2/m", "share_of_atoms": 0.5, "formation_energy_eV_per_atom": -1.788, "structure_is_by_analogy": true}, {"formula": "Y6SiSe3S2", "space_group": "C2/m", "share_of_atoms": 0.3, "formation_energy_eV_per_atom": -1.984, "structure_is_from": "Alexandria"}, {"formula": "Y4SiS3", "space_group": "I4/mmm", "share_of_atoms": 0.2, "formation_energy_eV_per_atom": -1.995, "structure_is_from": "the Materials Project"}], "energy_above_that_mixture_meV_per_atom": 6}, "structure": {"cell": {"a": 6.992, "b": 4.046, "c": 7.092, "beta": 109.23}, "sites": [["Y", "2m", 0.2522, 0, 0.7681], ["Y", "2n", 0.2417, 0.5, 0.2337], ["Si", "1a", 0, 0, 0], ["Se", "1f", 0, 0.5, 0.5], ["Se", "1g", 0.5, 0, 0.5], ["S", "1e", 0.5, 0.5, 0]], "relaxed_in": "r²SCAN", "before_relaxation": {"source": "a calculated one from the Alexandria database", "space_group": "P2/m", "cell": {"a": 6.999, "b": 4.053, "c": 7.122, "beta": 109.32}, "sites": [["Y", "2m", 0.2532, 0, 0.7693], ["Y", "2n", 0.2419, 0.5, 0.2334], ["Si", "1a", 0, 0, 0], ["Se", "1f", 0, 0.5, 0.5], ["Se", "1g", 0.5, 0, 0.5], ["S", "1e", 0.5, 0.5, 0]]}}, "notes_on_the_results": {"notes": ["Through its 3 Se and 2 S, Y1 shares edges with 8 Y, and corners with 9 Y (Y–S/Se–Y 86 to 180°). Through its 3 Se and 1 S, Y2 shares edges with 5 Y, and corners with 10 Y (Y–S/Se–Y 86 to 180°). That count leaves out Si.", "No lower state came from starting with parallel spins."]}, "run_times": {"relaxation_and_ground_state": ["The learned potential PET-MAD, first guess at the structure, which DFT may not use (8 atoms): 15 s on 4 vCPUs (AMD EPYC).", "r²SCAN single point, 4 runs (8 atoms): from 10 s (168 k-points, light settings) to 17 s (168 k-points, spin-polarised, light settings) on 4 vCPUs (AMD EPYC), summing to 59 s.", "r²SCAN single point (8 atoms, 432 k-points): 10 s on 16 vCPUs (AMD EPYC).", "r²SCAN relaxation (8 atoms, 224 k-points, 4 steps): 13 s on 16 vCPUs (AMD EPYC).", "r²SCAN single point with band energies (8 atoms, 240 k-points, bands at 298 k-points): 11 s on 16 vCPUs (AMD EPYC).", "Together these used 14 vCPU-minutes."]}}